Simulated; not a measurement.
{"molecule": "WF3Cl3", "what": "How trichlorotrifluorotungsten ionises, takes up an electron and breaks into ions, in the gas", "formula": "Cl3F3W", "about": "Each species is calculated as one molecule in vacuum, in its lowest form found. Molecules are chosen to fill series, and some have never been made.", "series": ["The ions of WFₙCl3, in the gas", "The ions of WF₆₋ₙClₙ, in the gas", "The ions of WF3Clₙ, in the gas", "Ions by the loss of F from WFₙCl3, in the gas", "Ions by the loss of F from WF₆₋ₙClₙ, in the gas", "Ions by the loss of F from WF3Clₙ, in the gas", "Ions by the loss of Cl from WFₙCl3, in the gas", "Ions by the loss of Cl from WF₆₋ₙClₙ, in the gas", "Ions by the loss of Cl from WF3Clₙ, in the gas"], "method": {"program": "PySCF 2.15.1, with density fitting. Our own code converges most of its orbitals, by direct minimisation, moves the atoms, and does some of its sums in a faster order.", "structures": "Relaxed in ωB97X-D3(BJ) and def2-TZVP (def2-SVP on C and H past 12 atoms), with core potentials beyond Kr, and with diffuse s and p functions for an anion. Differences of its forces gave the harmonic vibrations. Hirshfeld's charges and spins rest on spherical, spin-restricted Hartree–Fock atoms in their ground configurations, with fractional fillings.", "search": "A neutral's shapes, conformers and spins were searched with the learned potential OrbMol-v2, and then with DFT. Each ion was relaxed in its likely spins, first in def2-SVP, from the neutral's structure, from forms that the potential proposed and, with up to 8 atoms, from stretched and bent ones. It's the lowest form that any start reached, even if its bonds changed. Other isomers weren't searched for, and may lie lower.", "energies": "Differences of single points on those structures, with all electrons and scalar relativity (X2C), in x2c-TZVPPall with diffuse s, p and d functions (on H, x2c-TZVPall with a diffuse s). Each electronic state is the lowest found in ωB97X-D3(BJ), and the other methods start from it. Open shells are unrestricted, and so is a singlet where that was found to lower it. The main method is ωB97M-V, whose VV10 term is added after convergence, and B2GP-PLYP is a double hybrid. Each species has the spin that is lowest in ωB97M-V, unless all three other functionals put another lower. PBE0, and r²SCAN more so, tend to spread a hole or an extra electron too widely, which makes such ions too stable. An anion counts only if it holds its electron, in ωB97M-V and at its own structure, since the energy of one that doesn't depends on the basis.", "CCSD(T)": "On BHandHLYP's determinant of the same state, in x2c-QZVPPall with diffuse s to f functions (on H, x2c-TZVPPall with diffuse s and p). The empty orbitals are cut to the natural ones with fillings over about 10⁻⁴, and MP2 adds the rest. The valence is correlated, with the outer core of groups 1 to 12 and the filled d shell of groups 13 and 14. It isn't extrapolated to a complete basis.", "shared_terms": "Every method's value includes the same spin–orbit shift, from two-component X2C with Boettger's screening, in a split-valence basis, with 30% exact and 70% non-collinear Slater exchange, whose spin part is scaled where a transition metal's spin would otherwise change. In tests that scaling itself lowered a state by up to 0.14 eV (2% of an ionisation energy), and which states had it isn't recorded. The shift can also miss much of a degenerate level's lowering, which matters most in small radicals of heavy metals. Adiabatic values and thresholds are for 0 K, with the same unscaled zero-point energies. Vertical ones have none. An affinity is positive where the anion lies below the neutral.", "neutrals_whose_search_was_refined_in_PBE0-D3(BJ)_in_dft": ["WF3Cl3", "WF2Cl3", "WF3Cl2"]}, "checks_against_measurements": ["On 24 measured vertical ionisation energies of transition metals' compounds (d⁰ and d¹⁰ halides and oxides, metallocenes and two carbonyls), ωB97M-V is off by a mean of 0.22 eV (2.3%), which passes the limit of 5% that was set beforehand, as do its trends. It had no case like this one, so this counts as unchecked.", "On 23 measured adiabatic ionisation energies of transition metals' compounds (small oxides, carbonyls, Cp compounds and three monofluorides), ωB97M-V is off by a mean of 0.22 eV (2.9%), which passes the limit of 5% that was set beforehand, as do its trends. It had no case like this one, so this counts as unchecked.", "On 36 measured adiabatic electron affinities of transition metals' compounds (mostly oxides and carbonyls, with only two halides), ωB97M-V is off by a mean of 0.20 eV (9.8%), which passes the limit of 12% that was set beforehand, as do its trends. It had no case like this one, so this counts as unchecked.", "On 14 measured vertical detachment energies (two thirds of them of metal halides' closed-shell anions), ωB97M-V is off by a mean of 0.13 eV (2.7%), but that is too few to judge. It gave no value for 1 more. Its mean signed error is -2.0%, and its largest is 0.22 eV. Its differences between related molecules are 17% off, and 5 of the 5 that are clearly not zero have the right sign. The other methods' mean errors are PBE0-D3(BJ) 11.1% on 14, r²SCAN-D4 15.0% on 14, B2GP-PLYP-D3(BJ) 5.4% on 14, CCSD(T) 1.2% on 14.", "On 16 measured thresholds of dissociative ionisation (of halomethanes, three hydrides and three carbonyls), ωB97M-V is off by a mean of 0.25 eV (2.1%), which passes the limit of 3% that was set beforehand, as do its trends. It had no case like this one, so this counts as unchecked.", "Vertical affinities and the other thresholds have no check of their own."], "check_of_the_search": "120 of these molecules, of up to 25 atoms, were drawn at random and calculated again from other starts, with twice the search. Of 63 main-group ones, 59 kept their ionisation energies and adiabatic affinity within 0.05 eV (about 0.5% of an ionisation energy), and in 1 a value changed by over 0.2 eV or only one search found the ion. Of 57 with a transition metal, 54 kept their ionisation energies and adiabatic affinity within 0.05 eV (about 0.5% of an ionisation energy), and in none a value changed by over 0.2 eV or only one search found the ion.", "check_in_a_second_code": "Psi4 1.11 repeated ωB97M-V's single points for 56 small molecules drawn at random, from its own first guess and with no search for the electronic state. Of 99 adiabatic ionisation energies and affinities, 88 agree within 0.02 eV (about 0.2% of an ionisation energy, or 1% of an affinity), and 9 differ by over 0.1 eV. In 8 of those Psi4's total energies are the higher, as they would be if it stopped in a higher state. The median difference is 0.3 meV. ", "doubts": ["Some of these results are doubtful; see the notes after them."], "ionisation": {"vertical_ionisation_energy": {"eV": {"ωB97M-V": 11.82, "PBE0-D3(BJ)": 11.51, "r²SCAN-D4": 11.28, "B2GP-PLYP-D3(BJ)": 11.7, "CCSD(T)": 11.74}, "agreement": "They agree on its sign, and span 0.54 eV (5% of ωB97M-V's).", "of_which_eV": {"spin–orbit": 0.0}}, "adiabatic_ionisation_energy": {"eV": {"ωB97M-V": 10.78, "PBE0-D3(BJ)": 10.68, "r²SCAN-D4": 10.66, "B2GP-PLYP-D3(BJ)": 10.8, "CCSD(T)": 10.85}, "agreement": "They agree on its sign, and span 0.19 eV (2% of ωB97M-V's).", "of_which_eV": {"zero-point": 0.0, "spin–orbit": -0.02}}, "the_ion's_relaxation_from_the_neutral's_structure_in_ωB97M-V_eV": -1.03, "the_orbital_that_is_emptied_in_ωB97M-V": {"percent_on": {"Cl 3p": 99}, "rms_radius_Å": 2.2, "without_that_electron_it_is_a": "doublet"}}, "attachment": {"vertical_electron_affinity": {"eV": {"ωB97M-V": 3.88, "PBE0-D3(BJ)": 3.58, "r²SCAN-D4": 3.26, "B2GP-PLYP-D3(BJ)": 3.53, "CCSD(T)": 3.72}, "agreement": "They agree on its sign, and span 0.62 eV (16% of ωB97M-V's).", "of_which_eV": {"spin–orbit": 0.08}}, "adiabatic_electron_affinity": {"eV": {"ωB97M-V": 4.17, "PBE0-D3(BJ)": 3.83, "r²SCAN-D4": 3.55, "B2GP-PLYP-D3(BJ)": 3.82, "CCSD(T)": 4.03}, "agreement": "They agree on its sign, and span 0.62 eV (15% of ωB97M-V's).", "of_which_eV": {"zero-point": 0.03, "spin–orbit": 0.05}}, "anion's_vertical_detachment_energy": {"eV": {"ωB97M-V": 4.47, "PBE0-D3(BJ)": 4.12, "r²SCAN-D4": 3.76, "B2GP-PLYP-D3(BJ)": 4.04, "CCSD(T)": 4.24}, "agreement": "They agree on its sign, and span 0.71 eV (16% of ωB97M-V's).", "of_which_eV": {"spin–orbit": 0.07}}, "the_ion's_relaxation_from_the_neutral's_structure_in_ωB97M-V_eV": -0.28, "the_extra_electron's_orbital_in_the_relaxed_anion_in_ωB97M-V": {"percent_on": {"W 5d": 62, "Cl 3p": 27, "F 2p": 7, "beyond the free atoms' filled and partly filled shells": 4}, "rms_radius_Å": 1.7, "without_that_electron_it_is_a": "singlet"}}, "breaking": {"a_threshold_is": "The least energy that an electron has to bring, for two parts at rest in their lowest forms. An ion can appear later than that, since no barrier or rate of breaking is calculated, and attachment happens only at the molecule's resonances, which aren't calculated either. A negative threshold means that the step gives out energy. To break a bond into neutrals or an ion pair, an electron usually has to excite the molecule first, which can take several eV more than the energy given. Only the breaks that are listed were calculated, and another, such as one within a ligand or the loss of H2 or HX, may need less.", "breaks": [{"parts": [{"species": "WF2Cl3", "name": "trichlorodifluorotungsten", "spins": {"WF2Cl3": "doublet", "WF2Cl3⁺": "singlet", "WF2Cl3⁻": "triplet"}, "in_ωB97M-V_eV": {"adiabatic ionisation energy": 8.81, "adiabatic electron affinity": 3.2}}, {"species": "F", "name": "fluorine atom", "spins": {"F": "doublet", "F⁺": "triplet", "F⁻": "singlet"}, "in_ωB97M-V_eV": {"adiabatic ionisation energy": 17.43, "adiabatic electron affinity": 3.34}}], "thresholds": [{"bond dissociation energy at 0 K": "WF3Cl3 → WF2Cl3 + F", "eV": {"ωB97M-V": 3.93, "PBE0-D3(BJ)": 4.02, "r²SCAN-D4": 4.47, "B2GP-PLYP-D3(BJ)": 4.17, "CCSD(T)": 4.06}, "agreement": "They agree on its sign, and span 0.54 eV (14% of ωB97M-V's).", "of_which_eV": {"zero-point": -0.07, "spin–orbit": -0.06}}, {"dissociative ionisation": "e⁻ + WF3Cl3 → WF2Cl3⁺ + F + 2 e⁻", "eV": {"ωB97M-V": 12.74, "PBE0-D3(BJ)": 12.64, "r²SCAN-D4": 12.83, "B2GP-PLYP-D3(BJ)": 12.67, "CCSD(T)": 12.73}, "agreement": "They agree on its sign, and span 0.19 eV (1% of ωB97M-V's).", "of_which_eV": {"zero-point": -0.05, "spin–orbit": -0.01}, "dissociation_energy_of_WF3Cl3⁺_into_these_in_ωB97M-V_eV": 1.96}, {"dissociative ionisation": "e⁻ + WF3Cl3 → WF2Cl3 + F⁺ + 2 e⁻", "eV": {"ωB97M-V": 21.36, "PBE0-D3(BJ)": 21.46, "r²SCAN-D4": 21.99, "B2GP-PLYP-D3(BJ)": 21.54, "CCSD(T)": 21.38}, "agreement": "They agree on its sign, and span 0.63 eV (3% of ωB97M-V's).", "of_which_eV": {"zero-point": -0.07, "spin–orbit": -0.06}, "dissociation_energy_of_WF3Cl3⁺_into_these_in_ωB97M-V_eV": 10.58}, {"dissociative attachment": "e⁻ + WF3Cl3 → WF2Cl3⁻ + F", "eV": {"ωB97M-V": 0.73, "PBE0-D3(BJ)": 1.07, "r²SCAN-D4": 1.72, "B2GP-PLYP-D3(BJ)": 1.19, "CCSD(T)": 0.93}, "agreement": "They agree on its sign, and span 0.99 eV (136% of ωB97M-V's).", "of_which_eV": {"zero-point": -0.1, "spin–orbit": -0.05}, "dissociation_energy_of_WF3Cl3⁻_into_these_in_ωB97M-V_eV": 4.89}, {"dissociative attachment": "e⁻ + WF3Cl3 → WF2Cl3 + F⁻", "eV": {"ωB97M-V": 0.59, "PBE0-D3(BJ)": 0.8, "r²SCAN-D4": 1.18, "B2GP-PLYP-D3(BJ)": 0.81, "CCSD(T)": 0.71}, "agreement": "They agree on its sign, and span 0.59 eV (100% of ωB97M-V's).", "of_which_eV": {"zero-point": -0.07, "spin–orbit": -0.06}, "dissociation_energy_of_WF3Cl3⁻_into_these_in_ωB97M-V_eV": 4.76}, {"ion pair": "e⁻ + WF3Cl3 → WF2Cl3⁺ + F⁻ + e⁻", "eV": {"ωB97M-V": 9.41, "PBE0-D3(BJ)": 9.42, "r²SCAN-D4": 9.54, "B2GP-PLYP-D3(BJ)": 9.31, "CCSD(T)": 9.39}, "agreement": "They agree on its sign, and span 0.23 eV (2% of ωB97M-V's).", "of_which_eV": {"zero-point": -0.05, "spin–orbit": -0.01}}]}, {"parts": [{"species": "WF3Cl2", "name": "dichlorotrifluorotungsten", "spins": {"WF3Cl2": "doublet", "WF3Cl2⁺": "singlet", "WF3Cl2⁻": "triplet"}, "in_ωB97M-V_eV": {"adiabatic ionisation energy": 8.91, "adiabatic electron affinity": 3.09}}, {"species": "Cl", "name": "chlorine atom", "spins": {"Cl": "doublet", "Cl⁺": "triplet", "Cl⁻": "singlet"}, "in_ωB97M-V_eV": {"adiabatic ionisation energy": 12.99, "adiabatic electron affinity": 3.59}}], "thresholds": [{"bond dissociation energy at 0 K": "WF3Cl3 → WF3Cl2 + Cl", "eV": {"ωB97M-V": 2.45, "PBE0-D3(BJ)": 2.68, "r²SCAN-D4": 3.02, "B2GP-PLYP-D3(BJ)": 2.76, "CCSD(T)": 2.59}, "agreement": "They agree on its sign, and span 0.57 eV (23% of ωB97M-V's).", "of_which_eV": {"zero-point": -0.05, "spin–orbit": -0.12}}, {"dissociative ionisation": "e⁻ + WF3Cl3 → WF3Cl2⁺ + Cl + 2 e⁻", "eV": {"ωB97M-V": 11.36, "PBE0-D3(BJ)": 11.39, "r²SCAN-D4": 11.47, "B2GP-PLYP-D3(BJ)": 11.39, "CCSD(T)": 11.38}, "agreement": "They agree on its sign, and span 0.11 eV (1% of ωB97M-V's).", "of_which_eV": {"zero-point": -0.02, "spin–orbit": -0.07}, "dissociation_energy_of_WF3Cl3⁺_into_these_in_ωB97M-V_eV": 0.58}, {"dissociative ionisation": "e⁻ + WF3Cl3 → WF3Cl2 + Cl⁺ + 2 e⁻", "eV": {"ωB97M-V": 15.43, "PBE0-D3(BJ)": 15.66, "r²SCAN-D4": 16.05, "B2GP-PLYP-D3(BJ)": 15.64, "CCSD(T)": 15.49}, "agreement": "They agree on its sign, and span 0.62 eV (4% of ωB97M-V's).", "of_which_eV": {"zero-point": -0.05, "spin–orbit": -0.09}, "dissociation_energy_of_WF3Cl3⁺_into_these_in_ωB97M-V_eV": 4.66}, {"dissociative attachment": "e⁻ + WF3Cl3 → WF3Cl2⁻ + Cl", "eV": {"ωB97M-V": -0.64, "PBE0-D3(BJ)": -0.19, "r²SCAN-D4": 0.37, "B2GP-PLYP-D3(BJ)": -0.14, "CCSD(T)": -0.45}, "agreement": "They disagree on its sign, and span 1.01 eV (158% of ωB97M-V's).", "of_which_eV": {"zero-point": -0.08, "spin–orbit": -0.09}, "dissociation_energy_of_WF3Cl3⁻_into_these_in_ωB97M-V_eV": 3.53}, {"dissociative attachment": "e⁻ + WF3Cl3 → WF3Cl2 + Cl⁻", "eV": {"ωB97M-V": -1.14, "PBE0-D3(BJ)": -0.84, "r²SCAN-D4": -0.55, "B2GP-PLYP-D3(BJ)": -0.75, "CCSD(T)": -0.94}, "agreement": "They agree on its sign, and span 0.59 eV (52% of ωB97M-V's).", "of_which_eV": {"zero-point": -0.05, "spin–orbit": -0.08}, "dissociation_energy_of_WF3Cl3⁻_into_these_in_ωB97M-V_eV": 3.03}, {"ion pair": "e⁻ + WF3Cl3 → WF3Cl2⁺ + Cl⁻ + e⁻", "eV": {"ωB97M-V": 7.77, "PBE0-D3(BJ)": 7.87, "r²SCAN-D4": 7.9, "B2GP-PLYP-D3(BJ)": 7.88, "CCSD(T)": 7.85}, "agreement": "They agree on its sign, and span 0.13 eV (2% of ωB97M-V's).", "of_which_eV": {"zero-point": -0.02, "spin–orbit": -0.03}}]}], "notes": ["In ωB97M-V the lowest dissociative ionisation here is e⁻ + WF3Cl3 → WF3Cl2⁺ + Cl + 2 e⁻, at 11.36 eV. It's the lowest in the other methods too.", "In ωB97M-V the lowest dissociative attachment here is e⁻ + WF3Cl3 → WF3Cl2 + Cl⁻, at -1.14 eV. It's the lowest in the other methods too."]}, "structures": [{"species": "WF3Cl3", "spin": "singlet", "in_ωB97X-D3(BJ)": {"parts": [{"part": "W", "count": 1, "Hirshfeld_charge_e": 0.76}, {"part": "F", "count": 3, "distances_Å": {"W–F": 1.838}, "Hirshfeld_charge_e": -0.16}, {"part": "Cl", "count": 2, "distances_Å": {"W–Cl": 2.271}, "Hirshfeld_charge_e": -0.09}, {"part": "Cl", "count": 1, "distances_Å": {"W–Cl": 2.259}, "Hirshfeld_charge_e": -0.09}], "angles_degrees": {"Cl–W–Cl": [91, 92, 177], "Cl–W–F": [88, 89, 90, 91, 180], "F–W–F": [89, 178]}, "zero_point_energy_eV": 0.312, "harmonic_wavenumbers_cm⁻¹": "94 103 116 186 212 220 260 263 291 372 406 419 668 705 719", "atoms_Å": "W 0.000 0.000 0.000; F -0.522 -0.150 1.756; F 0.530 0.080 -1.758; F 0.303 -1.822 -0.029; Cl 2.154 0.284 0.661; Cl -2.134 -0.398 -0.665; Cl -0.363 2.230 0.036"}}, {"species": "WF3Cl3⁺", "spin": "doublet", "⟨S²⟩_in_ωB97M-V": 0.76, "starts_relaxed": {"by the learned potential": 17, "by DFT": 8}, "in_ωB97X-D3(BJ)": {"parts": [{"part": "W", "count": 1, "Hirshfeld_charge_e": 0.86, "Hirshfeld_spin": 0.0}, {"part": "F", "count": 2, "distances_Å": {"W–F": 1.815}, "Hirshfeld_charge_e": -0.11, "Hirshfeld_spin": 0.0}, {"part": "F", "count": 1, "distances_Å": {"W–F": 1.802}, "Hirshfeld_charge_e": -0.08, "Hirshfeld_spin": 0.0}, {"part": "Cl", "count": 1, "distances_Å": {"W–Cl": 2.175}, "Hirshfeld_charge_e": 0.14, "Hirshfeld_spin": 0.0}, {"part": "Cl", "count": 1, "distances_Å": {"W–Cl": 2.418}, "Hirshfeld_charge_e": 0.16, "Hirshfeld_spin": 0.57}, {"part": "Cl", "count": 1, "distances_Å": {"W–Cl": 2.339}, "Hirshfeld_charge_e": 0.14, "Hirshfeld_spin": 0.44}], "angles_degrees": {"Cl–W–Cl": [65, 96, 161], "Cl–W–F": [87, 90, 93, 109, 155], "F–W–F": [89, 173]}, "zero_point_energy_eV": 0.317, "harmonic_wavenumbers_cm⁻¹": "71 112 136 173 181 208 242 256 270 309 394 482 735 756 782", "atoms_Å": "W 0.000 0.000 0.000; F -0.641 -0.159 1.690; F 0.456 0.087 -1.755; F 0.049 -1.798 -0.112; Cl 1.938 0.725 0.670; Cl -2.304 -0.001 -0.733; Cl -0.989 2.113 -0.163"}}, {"species": "WF3Cl3⁻", "spin": "doublet", "⟨S²⟩_in_ωB97M-V": 0.75, "starts_relaxed": {"by the learned potential": 17, "by DFT": 8}, "in_ωB97X-D3(BJ)": {"parts": [{"part": "W", "count": 1, "Hirshfeld_charge_e": 0.57, "Hirshfeld_spin": 0.77}, {"part": "F", "count": 2, "distances_Å": {"W–F": 1.852}, "Hirshfeld_charge_e": -0.21, "Hirshfeld_spin": 0.0}, {"part": "F", "count": 1, "distances_Å": {"W–F": 1.909}, "Hirshfeld_charge_e": -0.27, "Hirshfeld_spin": 0.07}, {"part": "Cl", "count": 3, "distances_Å": {"W–Cl": 2.354}, "Hirshfeld_charge_e": -0.29, "Hirshfeld_spin": 0.05}], "angles_degrees": {"Cl–W–Cl": [91, 178], "Cl–W–F": [89, 90, 180], "F–W–F": [90, 179]}, "zero_point_energy_eV": 0.283, "harmonic_wavenumbers_cm⁻¹": "92 121 134 166 178 212 231 238 240 325 339 349 600 659 681", "atoms_Å": "W 0.000 0.000 0.000; F -0.560 -0.073 1.764; F 0.557 0.051 -1.766; F 0.348 -1.877 0.043; Cl 2.212 0.376 0.712; Cl -2.194 -0.474 -0.710; Cl -0.426 2.314 -0.054"}}], "notes_on_the_results": {"doubts": ["CCSD(T) is unsure, since its triples move it by 0.82 eV for e⁻ + WF3Cl3 → WF3Cl2⁻ + Cl (and over 0.6 eV for 1 more threshold)."]}, "run_times": ["ωB97X-D3(BJ) relaxations of a neutral species, with its vibrations, and its single points in four functionals and with spin–orbit coupling, and its ions at that structure, its Hartree–Fock orbitals and its dipole in small fields, in PySCF, 3 runs (6 to 7 atoms): 970 to 1,155 s each on 8 vCPUs (AMD EPYC, Intel Xeon).", "CCSD(T) in a quadruple-zeta basis, in PySCF, 18 runs (6 to 7 atoms): 347 to 5,886 s each on 32 vCPUs (AMD EPYC, Intel Xeon).", "search over the ions' shapes, conformers and spins, with the learned potential OrbMol-v2, 3 runs (6 to 7 atoms): 27 to 34 s each on 4 vCPUs (AMD EPYC).", "ωB97X-D3(BJ) relaxations of a cation, with its vibrations, and its single points in four functionals and with spin–orbit coupling, in PySCF, 3 runs (6 to 7 atoms): 801 to 1,954 s each on 8 vCPUs (AMD EPYC).", "ωB97X-D3(BJ) relaxations of an anion, with its vibrations, and its single points in four functionals and with spin–orbit coupling, in PySCF, 3 runs (6 to 7 atoms): 1,561 to 2,116 s each on 8 vCPUs (AMD EPYC, Intel Xeon).", "ωB97X-D3(BJ) relaxations of a neutral species, with its vibrations, and its single points in four functionals and with spin–orbit coupling, and its ions at that structure, its Hartree–Fock orbitals and its dipole in small fields, in PySCF, 2 runs (1 atoms): 14 to 20 s each on 4 vCPUs (AMD EPYC).", "CCSD(T) in a quadruple-zeta basis, in PySCF, 6 runs (1 atoms): 6 to 10 s each on 4 vCPUs (AMD EPYC).", "ωB97X-D3(BJ) relaxations of a cation, with its vibrations, and its single points in four functionals and with spin–orbit coupling, in PySCF, 2 runs (1 atoms): 10 to 14 s each on 4 vCPUs (AMD EPYC).", "ωB97X-D3(BJ) relaxations of an anion, with its vibrations, and its single points in four functionals and with spin–orbit coupling, in PySCF, 2 runs (1 atoms): 13 s each on 4 vCPUs (AMD EPYC)."]}